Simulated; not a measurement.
{"formula": "BaNd2PtO5", "space_group": "P4/mbm", "property": "band gap under pressure", "method": {"name": "r²SCAN, from cells of slightly less and more volume with the shape and atoms relaxed, at 0 K", "program": "our DFT code", "known_error": "In our tests of r²SCAN on nine mostly stiff crystals without moments, the gap's dE/d ln V was on average 1.0 eV from the measured one and its dE/dP 7 meV per GPa, though a soft crystal's error per GPa can be many times that; none of those tests used our PAW files with 4f in the core."}, "notes": ["With 4f held in the core, the band edges are those of the other electrons, and the real crystal may have a 4f level between them.", "The slopes leave out spin–orbit coupling, which can change them.", "The remaining notes are on the crystal's structure and ground state.", "Nd is calculated as trivalent, with its 4f electrons held in the core, so their moment and levels are left out. Its PAW file is pslibrary's, regenerated with an added f projector that was set by agreement with VASP.", "The gap in r²SCAN is usually too narrow, but the 4f levels that are left out, above all Pr's and Tb's, can really lie inside a wide gap, and make the real one narrower still.", "With spin–orbit coupling a gap in r²SCAN is usually too narrow, so it needn't be nearer the real one than the gap without.", "The ground state's values with spin–orbit coupling are our DFT code's without it, plus the changes that VASP finds in r²SCAN, since our DFT code can't add it with our PAW files that hold 4f electrons in the core."], "caution": "Some of these results are doubtful; see the notes after them.", "structure": {"cell": {"a": 6.781, "c": 5.937}, "sites": [["Ba", "2a", 0, 0, 0], ["Nd", "4h", 0.1732, 0.6732, 0.5], ["Pt", "2d", 0, 0.5, 0], ["O", "2b", 0, 0, 0.5], ["O", "8k", 0.3603, 0.8603, 0.2525]], "relaxed_in": "r²SCAN", "starting_structure": "a measured one from the Crystallography Open Database"}, "values": {"gap_slope_with_pressure_meV_per_GPa": 7.2, "gap_slope_with_log_volume_eV": -0.98, "least_direct_gap_slope_with_log_volume_eV": -1.64, "hydrostatic_bulk_modulus_GPa": 136}, "ground_state": {"method": "r²SCAN", "program": "our DFT code", "energy_above_hull_meV_per_atom": 0, "band_gap_eV": 2.82, "band_gap_with_spin_orbit_eV": 2.69, "magnetic_order_without_4f_moments": "none"}, "notes_on_the_results": {"notes": ["With 2% less and more volume (steps of 0.02 in ln V), and the shape and atoms relaxed, the pressure changes by +2.84 and −2.62 GPa, which is a bulk modulus of 136 GPa. Each 1% of volume changes a by 0.36% and c by 0.29%.", "The r²SCAN gap changes by +20 meV when squeezed and by −19 meV when stretched, so dE/d ln V is −0.98 eV and dE/dP is 7.2 meV per GPa.", "The least direct gap changes by +33 meV when squeezed and by −32 meV when stretched, so its dE/d ln V is −1.64 eV and its dE/dP is 12.0 meV per GPa.", "A slope of under 1 eV in the volume is within the method's error, so even its sign is unsure.", "The remaining notes are on the crystal's structure and ground state.", "The crystal's relaxation began in space group P-4b2 with 18 atoms in the primitive cell, and ended within 0.03 Å of the higher symmetry of space group P4/mbm.", "The ground state's band edges weren't searched for again with spin–orbit coupling, so its gap with that may be too wide."]}, "run_times": {"this_property": ["Our DFT code, r²SCAN relaxation in a fixed cell, 5 runs (18 atoms, 128 k-points): from 14 s (1 step) to 27 s (4 steps) on 16 vCPUs (AMD EPYC), summing to 1.7 min.", "Our DFT code, r²SCAN single point with band energies, 3 runs (18 atoms, 36 k-points, bands at 31 k-points): 26 to 34 s each on 4 vCPUs (AMD EPYC), summing to 87 s.", "Together these used 33 vCPU-minutes."]}}